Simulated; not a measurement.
{"formula": "Y3MgN", "space_group": "Pmmm", "property": "orbital make-up of the electronic states", "method": {"name": "r²SCAN, with Löwdin's projections of the states", "program": "our DFT code", "known_error": "In our tests on 61 crystals, our DFT code and VASP agreed within 0.05 eV on a centre and 1 point on a share nine times in ten, but another choice of orbitals often changes a share by 10 to 60% of itself, and typically moves a centre by 0.1 eV, or by 0.3 for an early metal's d and 0.7 for a metal's p."}, "notes": ["Our DFT code projects the states on free atoms' orbitals, made orthogonal by Löwdin's method, and our own script averages over energy, so counts and shares are approximate.", "A shell's centre is the mean energy of the middle 80% of its filled states, over all its element's atoms, and its marks are the means around their 10% and 90% points. Its count includes its share of the bonds, so a formally empty shell has one too.", "What a shell has below the lowest energy that is counted, as in the 2s bands of N, O and F, is left out, so its count can be short.", "Energies are from the Fermi level, and states are counted down to −12 eV. A shell may have gaps between its marks, so its centre is a mean and needn't be a level. Weight in a distant band can pull a mark far out, and the centre too.", "Densities of states are of both spins, and are converged to about 5%, except beside narrow peaks and in dips. Those at the Fermi level are averaged over about 0.1 eV, so beside a steep edge they take in its tail.", "The rest of the states lies in shells that aren't named, such as most elements' outer s, or in no orbital, as between the atoms. Most metals' empty p shells aren't projected on, so their neighbours' counts and shares take in part of that weight.", "The d shell of Y is wide enough to take in part of the neighbours' states, so its weight in the filled states and at the Fermi level can be too high."], "caution": "The crystal's structure or ground state is in some doubt; see the notes after the results.", "values": {"filled_shells": {"Y 4d": {"electrons_per_atom": 2.0, "centre_eV": -1.46, "lower_mark_eV": -4.1, "upper_mark_eV": -0.2}, "N 2p": {"electrons_per_atom": 4.1, "centre_eV": -3.73, "lower_mark_eV": -4.5, "upper_mark_eV": -2.6}}, "states_at_the_fermi_level_per_eV_per_atom": 0.61, "mean_states_per_eV_per_atom_in_ranges_from_the_fermi_level": {"−1.5 to 0 eV": 0.71, "−0.3 to 0 eV": 0.93, "0 to 0.3 eV": 0.52, "0 to 1.5 eV": 0.63}, "shares_at_the_fermi_level_percent": {"Y 4d": 83, "N 2p": 1, "the rest": 16}, "states_at_the_fermi_level_per_eV_per_atom_of_its_element": {"Y 4d": 0.84, "N 2p": 0.042}}, "structure": {"cell": {"a": 3.523, "b": 4.811, "c": 6.997}, "sites": [["Y", "1a", 0, 0, 0], ["Y", "2t", 0.5, 0.5, 0.238], ["Mg", "1c", 0, 0, 0.5], ["N", "1e", 0, 0.5, 0]], "relaxed_in": "r²SCAN", "starting_structure": "a calculated one from the Alexandria database"}, "ground_state": {"method": "r²SCAN", "program": "our DFT code", "energy_above_hull_meV_per_atom": 72, "magnetic_order": "none"}, "notes_on_the_results": {"notes": ["Within 1.5 eV of the Fermi level the density of states, per eV and atom and averaged over about 0.1 eV, is highest (1.13) at −0.35 eV. It stays above half of that from −0.93 to +0.03 eV. Within 1.5 eV of the Fermi level it is lowest (0.31) at the lower end of that range.", "The remaining notes are on the crystal's structure and ground state.", "Another structure of this formula, one from Alexandria in space group Pm-3m, lies 70 meV per atom below the crystal."]}, "run_times": {"this_property": ["Our DFT code, r²SCAN single point with density of states (5 atoms, 400 k-points, 2,660-point k-mesh for the density of states): 12 s on 16 vCPUs (AMD EPYC)."]}}